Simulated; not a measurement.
{"formula": "Zn2SnGeN4", "space_group": "Pmn2_1", "property": "Pockels effect", "method": {"name": "r²SCAN perturbation theory for χ⁽²⁾, the Raman tensors, the Born charges and the vibrations at Γ, in a clamped cell at 0 K and at low optical frequency", "program": "The DFT code, with our own scripts for combining those by Veithen, Gonze and Ghosez's formula", "known_error": "In our tests on three crystals whose gaps in r²SCAN are under 1.5 eV, CdSe's r was 0.9 times the measured one, GaAs's 1.4 times, and CuCl's had the wrong sign."}, "notes": ["r is in Voigt's notation, with x, y and z along a, b and c. Symmetry gives the entries that aren't listed, and all change sign in the inverted crystal.", "Each largest value is over all polarisations of the light and directions of the field. The field's sense, which isn't given, is the one that makes r positive, and its parts' signs follow that.", "A field E changes the refractive index n by −n³rE/2.", "The values leave out spin–orbit coupling."], "values": {"largest_r_pm_per_V": 1.08, "largest_n3r_pm_per_V": 17.4, "largest_n3r_over_the_permittivity_along_the_field_pm_per_V": 1.48, "of_the_largest_r": {"light_polarised": "along a", "field": "along c", "electrons_part_pm_per_V": 0.39, "ions_part_pm_per_V": 0.69, "clamped_permittivity_along_the_field": 11.8, "vibrations_that_give_most": [{"frequency_cm-1": 465, "part_pm_per_V": 0.54, "kinetic_energy": "88% on N"}, {"frequency_cm-1": 273, "part_pm_per_V": 0.21, "kinetic_energy": "43% on Zn, 39% on Ge and 13% on Sn"}, {"frequency_cm-1": 612, "part_pm_per_V": -0.15, "kinetic_energy": "95% on N"}]}, "r_pm_per_V": {"r13": -1.08, "r23": -0.8, "r33": 0.65, "r51": -0.64, "r42": -0.4}, "electrons_parts_pm_per_V": {"r13": -0.39, "r23": -0.09, "r33": -0.06, "r51": -0.39, "r42": -0.08}, "ions_parts_pm_per_V": {"r13": -0.69, "r23": -0.71, "r33": 0.71, "r51": -0.26, "r42": -0.32}, "refractive_indices_for_light_polarised": {"along a": 2.526, "along b": 2.464, "along c": 2.535}}, "structure": {"cell": {"a": 6.487, "b": 5.702, "c": 5.335}, "sites": [["Zn", "4b", 0.2492, 0.166, 0], ["Sn", "2a", 0, 0.3411, 0.5004], ["Ge", "2a", 0, 0.672, 0.0017], ["N", "2a", 0, 0.3608, 0.8885], ["N", "2a", 0, 0.6741, 0.3506], ["N", "4b", 0.2339, 0.8284, 0.8833]], "relaxed_in": "r²SCAN", "starting_structure": "a calculated one from the Alexandria database"}, "ground_state": {"method": "r²SCAN", "program": "dft", "energy_above_hull_meV_per_atom": 11, "magnetic_order": "none"}, "notes_on_the_results": {"notes": ["The electrons' response keeps r²SCAN's own gap, which is about 1.0 eV on its k-mesh, though a mesh can miss the band edges. The cell is clamped, as above its acoustic resonances, so the part that a piezoelectric strain adds is left out.", "The product n³r is largest for about the same light and field as r.", "The ratio of n³r to the clamped permittivity along the field is largest for about the same light and field as r.", "The remaining notes are on the crystal's structure and ground state.", "At its size, the gap in r²SCAN is typically 20 to 40% too narrow, by our tests, and can be under half the real one."]}, "run_times": {"this_property": ["r²SCAN DFPT Raman tensors and χ⁽²⁾ with their ground state (16 atoms, 80 k-points, 1,320-point k-mesh for the density and further k-points of its own for the field's response): 15 min on 16 vCPUs (AMD EPYC).", "r²SCAN DFPT Γ-point phonons, permittivity and Born charges with their ground state (16 atoms, 120 k-points, 720-point k-mesh for the density and further k-points of its own for the field's response): 2.7 min on 16 vCPUs (AMD EPYC).", "Together these used 4.8 vCPU-hours."]}}